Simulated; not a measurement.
{"step": "cyclo[CCHCHCHCH]* → CHCHCHCHC*", "face": "tetragonal MoSi₂(112)", "about": "Part of a network of reactions for the thermal atomic layer deposition of MoSi2 on itself. The slab was cut from the crystal at rev-vdW-DF2's lattice (a = 3.215, c = 7.867 Å), and is 8.3 Å thick, with its lowest 57% of atoms held and Si outermost. In rev-vdW-DF2 it had the lowest surface energy of 19 endings of 9 low-index faces that aren't polar, each in its smallest cell, at chemical potentials midway between those of the film's equilibria with its two neighbouring solids. In rev-vdW-DF2's tests of this slab with Cl, CO and an adatom, a finer k-mesh than the energies' moved an energy of adsorption by up to 0.02 eV (1.8%), a wider cell (where the site was the same) by 0.03 eV (2.3%), and more held layers by 0.09 eV (7.4%), where the percentages are of those energies' mean size. Its outer atoms shift off their symmetric places, in patterns that lie within 0.02 eV a cell of one another. The film is taken to be this form of the crystal, though it may grow in another, or be amorphous.", "method": "Plane-wave PAW DFT in our DFT code. rev-vdW-DF2 made the structures and vibrations, from starts that learned potentials proposed, and r²SCAN+rVV10, optB88-vdW and RPBE are single points on those structures. optB88-vdW is close kin to rev-vdW-DF2, so their agreement shows little, and RPBE has no dispersion, so it binds large fragments too weakly. A star marks what is adsorbed. Each fragment is alone in its cell on a clean face, where a film that grows is crowded and rough. Energies are electronic, with no zero-point energy unless they say so. The slab is Mo24Si60, with its lowest 48 atoms held, in a cell of 1.24 nm² by 25 Å, with a dipole correction. Its k-mesh is 2×2 shifted for structures and 3×3 for energies, which are extrapolated from a Gaussian smearing of 0.2 eV. Each energy had a search for lower electronic states. rev-vdW-DF2's also tested for a magnet, and the other methods have spin only where it found one. Wavenumbers are with the slab held still, so by the reduced mass the stretch of a bond to one of its atoms is too low, by up to about half where that atom is much the lighter. Reactants and products are each at their lowest found, and apart, from runs that aren't among those timed here. Atoms count as bonded within 1.22 times the sum of their covalent radii plus 0.1 Å, and hollows of different stacking aren't told apart.", "search": "The learned potential PET-MAD began 18 scans and 40 guesses with the bonds half made, and refined the lowest, which it also tried at 24 other places. Another learned potential climbed from 32 copies of the lowest tops. DFT tried 2 of the lowest paths, and a lower one may exist. Moves between sites and conformers are taken to be faster than the step. One calculator jumped between all these structures, which is the likely cause of any warning on its trajectory's energy.", "known_errors": ["Against 15 barriers of small molecules on Ru, Rh, Ir and NiAl, derived from measurements (three are those of functionals that match molecular beams, one of them RPBE), the mean absolute error was 0.41 eV (46% of the mean size) in rev-vdW-DF2, 0.50 (55%) in r²SCAN+rVV10, 0.35 (39%) in optB88-vdW and 0.16 (18%) in RPBE. On average rev-vdW-DF2 put the 7 from the gas 0.56 eV (77%) too low, the 5 splittings on the surface 0.29 eV (31%) too low and the 3 recombinations 0.28 eV (22%) too high. In rev-vdW-DF2, 29 differences between them of over 0.2 eV (0.87 on average) were 58% off, and 86% had the right sign. So rev-vdW-DF2 missed our pass mark (0.2 eV and 25%, with differences under 50% off and 85% right in sign). RPBE met it. Trends between faces are barely tested. No measured case had a halogen, a precursor or a large ligand, or was on Mo or a silicide.", "A random 162 steps were searched again on PET-MAD alone, about three times as hard and from another seed. In rev-vdW-DF2 its top was over 0.1 eV lower (about 14% of a typical barrier) in 24, and that much higher in 11. Only 10 of the lower ones were converged saddles that lead to the products, and those were at most 0.5 eV lower.", "As a test of the program alone, VASP made r²SCAN+rVV10 single points on the same structures for 1099 steps of smaller fragments without spin. Its barriers differed from our DFT code's by a mean 0.004 eV (0.6% of their mean size), and by at most 0.03."], "outcome": "The top is a saddle that was converged on DFT's forces, with a negative curvature along its mode. DFT relaxations from its two sides gave the structures before and after it. Those could stop at 0.05 eV/Å, so either may be a shelf and no true minimum.", "top_above_the_reactants_eV": {"rev-vdW-DF2": 0.82, "r²SCAN+rVV10": 0.77, "optB88-vdW": 0.81, "RPBE": 0.84, "range": "0.07 eV, 9% of their mean size (0.05 eV without RPBE)"}, "reaction_energy_eV": {"rev-vdW-DF2": -0.31, "r²SCAN+rVV10": -0.44, "optB88-vdW": -0.37, "RPBE": -0.12, "range": "0.32 eV, 103% of their mean size (0.13 eV without RPBE)", "signs": "agree"}, "rates": {"about": "By transition-state theory, at kT/h over the highest in free energy of the top and the two sides, with no tunnelling, diffusion or count of equivalent paths. Where two fragments meet, a constant is per site, and is to be multiplied by both coverages. The adsorbate's atoms vibrate harmonically on a rigid slab, with imaginary modes and those under 50 cm⁻¹ raised to that, which understates the entropy of what is loosely bound.", "°C": [200, 300, 400], "forward": {"rev-vdW-DF2_zero_point_change_to_the_top_eV": -0.08, "rev-vdW-DF2_prefactor_over_the_top_at_300_°C_per_s": "5.1e+12", "log10_rate_constant_per_s": {"rev-vdW-DF2": [4.7, 6.2, 7.2], "r²SCAN+rVV10": [5.2, 6.6, 7.5], "optB88-vdW": [4.8, 6.2, 7.2], "RPBE": [4.5, 6.0, 7.0], "range": [0.7, 0.6, 0.5], "range_without_RPBE": [0.5, 0.4, 0.3]}}, "backward": {"rev-vdW-DF2_zero_point_change_to_the_top_eV": -0.04, "rev-vdW-DF2_prefactor_over_the_top_at_300_°C_per_s": "5.0e+13", "log10_rate_constant_per_s": {"rev-vdW-DF2": [2.0, 4.1, 5.6], "r²SCAN+rVV10": [1.1, 3.4, 5.0], "optB88-vdW": [1.5, 3.7, 5.3], "RPBE": [3.8, 5.6, 6.9], "range": [2.7, 2.2, 1.9], "range_without_RPBE": [0.9, 0.7, 0.6]}}}, "in_rev-vdW-DF2": {"apart": {"cyclo[CCHCHCHCH]*": "C to 1 Mo and 1 Si; C to 1 Si; C to 1 Mo", "CHCHCHCHC*": "C to 1 Mo and 2 Si; C to 1 Mo; C to 1 Si (×2); C to 2 Si"}, "along_the_path": {"before": {"eV_against_the_top_on_the_structures_mesh": -0.62, "parting_C1–C8_Å": 1.44, "bonded": "C to 1 Mo and 1 Si; C to 1 Si; C to 1 Mo"}, "top": {"eV_against_the_top_on_the_structures_mesh": 0.0, "parting_C1–C8_Å": 2.12, "bonded": "C to 1 Mo and 2 Si; C to 1 Si; C to 1 Mo and 1 Si"}, "after": {"eV_against_the_top_on_the_structures_mesh": -0.09, "parting_C1–C8_Å": 2.53, "bonded": "C to 1 Mo and 2 Si; C to 1 Si; C to 1 Mo and 1 Si"}}, "at_the_top": {"bonds_to_the_slab_Å": {"C1–Si(s)": [1.84, 2.17], "C1–Mo(s)": [2.16], "C2–Si(s)": [2.0], "C8–Si(s)": [1.86], "C8–Mo(s)": [2.47]}, "own_bonds_Å": {"C1–C2": 1.47, "C2–H3": 1.1, "C2–C4": 1.47, "C4–H5": 1.09, "C4–C6": 1.35, "C6–H7": 1.09, "C6–C8": 1.48, "C8–H9": 1.11}, "bader_charge_e": -2.24, "bader_charges_e": {"C1": -1.14, "C2": -0.43, "H3": 0.06, "C4": -0.02, "H5": 0.04, "C6": -0.02, "H7": 0.04, "C8": -0.84, "H9": 0.07}, "work_function_eV": {"clean": 4.58, "with_it": 4.13}, "d_band_centre_of_the_bonded_atoms_when_clean_eV": -0.28, "largest_move_of_a_slab_atom_Å": 0.69, "wavenumbers_cm-1": "232i 131 193 271 293 330 415 518 529 689 707 801 827 871 906 988 1025 1103 1118 1135 1264 1333 1557 2912 3004 3064 3097", "structure_Å": "C1 0.00 0.00 0.60; C2 0.13 0.92 1.74; H3 1.10 0.96 2.26; C4 -1.08 1.08 2.55; H5 -1.12 1.82 3.34; C6 -2.11 0.26 2.23; H7 -3.06 0.32 2.76; C8 -1.91 -0.73 1.16; H9 -1.40 -1.66 1.47; Mo(s) -1.34 0.09 -1.10; Si(s) 1.26 -0.87 -0.41; Si(s) 0.08 2.12 0.14; Si(s) -3.25 -1.24 -0.03"}}, "notes_on_the_results": {"doubts": ["CHCHCHCHC* moves an atom of the slab by 1.31 Å, so it doesn't simply lie on the face as that was cut."]}, "run_times": ["a search for a fragment's poses with the learned potential PET-MAD (93 atoms): 618 s on 16 vCPUs (AMD EPYC).", "a search for a step's saddles with the learned potential PET-MAD (93 atoms): 1,359 s on 16 vCPUs (Intel Xeon).", "rev-vdW-DF2 search for a saddle and its ends in our DFT code, with the learned potential PET-MAD choosing the steps (93 atoms): 514 s on 16 vCPUs (AMD EPYC).", "rev-vdW-DF2 relaxation of a slab in our DFT code (84 atoms): 23 s on 16 vCPUs (AMD EPYC).", "rev-vdW-DF2 single point on a slab in our DFT code, with a search for lower electronic states, 3 runs (84 to 93 atoms): 16 to 587 s each on 16 vCPUs (AMD EPYC, Intel Xeon).", "r²SCAN+rVV10 single point on a slab in our DFT code, with a search for lower electronic states, 2 runs (84 to 93 atoms): 92 to 183 s each on 16 vCPUs (AMD EPYC, Intel Xeon).", "optB88-vdW single point on a slab in our DFT code, with a search for lower electronic states, 2 runs (84 to 93 atoms): 29 to 138 s each on 16 vCPUs (AMD EPYC, Intel Xeon).", "RPBE single point on a slab in our DFT code, with a search for lower electronic states, 2 runs (84 to 93 atoms): 41 to 56 s each on 16 vCPUs (AMD EPYC, Intel Xeon).", "searches for saddles and their ends with a learned potential, and not DFT (93 atoms): 26 s on one shared H100.", "rev-vdW-DF2 force constants of an adsorbate by finite differences in our DFT code, 2 runs (93 atoms): 315 to 684 s each on 16 vCPUs (AMD EPYC, Intel Xeon)."]}